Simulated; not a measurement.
{"material": "amorphous Zr₁O₁.₇₁N₀.₁₉ on Si", "family": "amorphous insulators on silicon, germanium and other cubic channels", "design": {"channel": "Si", "host": "Zr", "guest": null, "share": 0.5, "nitrogen": 0.1}, "what": "one periodic stack of amorphous Zr₁O₁.₇₁N₀.₁₉ and Si(001), with two interfaces", "formula": "Zr38N8O80Si88", "method": "A stack is periodic, with two abrupt interfaces on Si(001), and has no native oxide, interlayer, hydrogen or fixed charge. The insulator has just enough extra anions to take the electrons of the faces' cut bonds. The insulator was melted and quenched between the faces by the learned potential PET-MAD, with every mass set to 25 u, under restraints that keep the channel whole, its back bonds free of anions, the anions apart and the film unpolarised. Then r²SCAN relaxed it for up to about eight steps at one k-point, with the channel's inner planes held, and lined up the two sides by the potentials at their atoms. The insulator's edges are medians over 6 cells of the glass alone, which PET-MAD quenched and r²SCAN relaxed. They are from PBE0 with 1/ε∞ of exact exchange, in one snapshot of PET-MAD's zero-point and 300 K vibrations. The channel's edges are HSE06's at r²SCAN's lattice, with the valence edge raised as spin–orbit coupling raises r²SCAN's. The code is our DFT code, but for the channel's lattice and spin–orbit shift and the glass's ε∞, which are VASP's.", "check_against_measurements": {"summary": "This method failed its check, against internal photoemission from one group on 12 channels and photoemission from seven groups on silicon. Between channels, a change in the insulator's conduction edge over the channel's valence edge was 0.68 eV off (root mean square), where 0.5 was allowed and predicting no change gives 0.70. A change of insulator was 0.69 eV off for electrons, against 0.64, and 0.87 for holes, against 0.92. Without silica, both were about twice as far off as predicting no change. Against internal photoemission, the conduction edges of insulators other than silica lay 0.5 eV too low on silicon, on average, and 0.5 eV too high on germanium. Barriers for holes were 0.7 eV too high on average, and Al₂O₃'s and HfO₂'s on silicon 0.9 to 2.3 eV too high. Nine of the alloy channels weren't compared, SiGe among them. The channel's gap, which the barrier for electrons subtracts, is unchecked, as are the density, the permittivity and the bonds.", "properties": {}}, "caveats": ["The potential feels no long-range field, and it sets where the ions near the interface end up, and so the interface's dipole. Melting eight pairs again in r²SCAN moved their mean barriers by up to 0.7 eV, and the standard errors leave that out.", "A stack has a gap if r²SCAN gives it over 0.3 eV at its one k-point. The others are averaged in, and the mean is unsound if they are the majority.", "By our own rule, a cell is partly crystallised if its cations' strongest Bragg peak is over half a perfect crystal's. Glassy ones have 0.15 to 0.4 of it, and some lie between.", "The hybrid's gaps of these glasses can miss those of real films by about 2 eV either way. Silica's is 9.9 eV against a measured 8.9 (Afanas'ev and Stesmans, 2000)."], "why_null": "On silicon, melts by this potential put the conduction edges of Al₂O₃, AlN and ZrO₂ 0.9 to 1.7 eV below those from internal photoemission, so such melts' barriers are left null where the cations are mostly Al or mostly Zr.", "against_photoemission": "This very pair wasn't compared. In the check's ZrO₂ on Si, the insulator's conduction edge over the channel's valence edge is 0.57 eV below the median of 3 series of measurements (whose values span 1.0 eV), and the barrier for holes is 0.30 eV above the median of 3 series of measurements (whose values span 0.6 eV). Nitrogen moves the valence edge, and this design may miss by another amount.", "this_stack": {"electron_barrier_ev": null, "hole_barrier_ev": null, "r2scan_gap_at_one_k_point_ev": 0.608}, "mean_of_all_stacks": {"electron_barrier_ev": null, "hole_barrier_ev": null, "percent_with_a_gap": 90.0}, "partly_crystallised": false, "strongest_bragg_peak_of_the_cations": 0.264, "mean_atom_of_the_channel_faces": {"bonds_to_insulator_anions": 2.0, "bonds_to_insulator_cations": 0.0, "bonds_along_the_face": 0.0, "share_with_under_four_bonds": 0.0}, "largest_force_left_ev_angstrom": 0.056, "quench_ps": 13.8, "structure_from_learned_potential": {"lattice_angstrom": [[10.88, 0.0, 0.0], [0.0, 10.88, 0.0], [0.0, 0.0, 30.684]], "sites_fractional": [["Si", 0.0438, 0.0073, 0.448], ["Si", 0.2396, 0.2241, 0.4422], ["Si", 0.9835, 0.4646, 0.4429], ["Si", 0.276, 0.7671, 0.4422], ["Si", 0.4731, 0.9758, 0.4518], ["Si", 0.7712, 0.2647, 0.448], ["Si", 0.5291, 0.5131, 0.4491], ["Si", 0.7245, 0.7264, 0.444], ["Si", 0.128, 0.366, 0.3984], ["Si", 0.383, 0.1172, 0.4003], ["Si", 0.1332, 0.871, 0.3972], ["Si", 0.3842, 0.6184, 0.4023], ["Si", 0.6303, 0.3714, 0.4017], ["Si", 0.879, 0.1125, 0.4064], ["Si", 0.6146, 0.8713, 0.4025], ["Si", 0.8766, 0.6207, 0.4021], ["Si", 0.9961, 0.2415, 0.3563], ["Si", 0.2538, 0.0012, 0.354], ["Si", 0.9984, 0.7479, 0.3559], ["Si", 0.2512, 0.4999, 0.3564], ["Si", 0.502, 0.25, 0.3564], ["Si", 0.748, 0.9969, 0.3586], ["Si", 0.4981, 0.748, 0.3551], ["Si", 0.7506, 0.4993, 0.3557], ["Si", 0.125, 0.125, 0.3102], ["Si", 0.375, 0.375, 0.3102], ["Si", 0.125, 0.625, 0.3102], ["Si", 0.375, 0.875, 0.3102], ["Si", 0.625, 0.125, 0.3102], ["Si", 0.875, 0.375, 0.3102], ["Si", 0.625, 0.625, 0.3102], ["Si", 0.875, 0.875, 0.3102], ["Si", 0.0, 0.0, 0.2659], ["Si", 0.25, 0.25, 0.2659], ["Si", 0.0, 0.5, 0.2659], ["Si", 0.25, 0.75, 0.2659], ["Si", 0.5, 0.0, 0.2659], ["Si", 0.75, 0.25, 0.2659], ["Si", 0.5, 0.5, 0.2659], ["Si", 0.75, 0.75, 0.2659], ["Si", 0.125, 0.375, 0.2216], ["Si", 0.375, 0.125, 0.2216], ["Si", 0.125, 0.875, 0.2216], ["Si", 0.375, 0.625, 0.2216], ["Si", 0.625, 0.375, 0.2216], ["Si", 0.875, 0.125, 0.2216], ["Si", 0.625, 0.875, 0.2216], ["Si", 0.875, 0.625, 0.2216], ["Si", 0.0, 0.25, 0.1773], ["Si", 0.25, 0.0, 0.1773], ["Si", 0.0, 0.75, 0.1773], ["Si", 0.25, 0.5, 0.1773], ["Si", 0.5, 0.25, 0.1773], ["Si", 0.75, 0.0, 0.1773], ["Si", 0.5, 0.75, 0.1773], ["Si", 0.75, 0.5, 0.1773], ["Si", 0.125, 0.125, 0.133], ["Si", 0.375, 0.375, 0.133], ["Si", 0.125, 0.625, 0.133], ["Si", 0.375, 0.875, 0.133], ["Si", 0.625, 0.125, 0.133], ["Si", 0.875, 0.375, 0.133], ["Si", 0.625, 0.625, 0.133], ["Si", 0.875, 0.875, 0.133], ["Si", 0.007, 0.9949, 0.0895], ["Si", 0.252, 0.252, 0.0879], ["Si", 0.0015, 0.4992, 0.0884], ["Si", 0.2548, 0.7491, 0.0861], ["Si", 0.5012, 0.0006, 0.0881], ["Si", 0.7504, 0.2519, 0.0888], ["Si", 0.4963, 0.5088, 0.0873], ["Si", 0.7512, 0.7504, 0.0904], ["Si", 0.132, 0.3849, 0.0429], ["Si", 0.3841, 0.1306, 0.0434], ["Si", 0.1293, 0.8715, 0.0416], ["Si", 0.389, 0.6446, 0.037], ["Si", 0.6268, 0.3827, 0.0462], ["Si", 0.8918, 0.1339, 0.0488], ["Si", 0.637, 0.8818, 0.0462], ["Si", 0.8776, 0.6286, 0.0467], ["Si", 0.0356, 0.2287, 0.0022], ["Si", 0.2415, 0.02, 0.0016], ["Si", 0.9754, 0.7676, 0.9993], ["Si", 0.2731, 0.4959, 0.9979], ["Si", 0.4835, 0.2871, 0.0007], ["Si", 0.7876, 0.993, 0.0077], ["Si", 0.5575, 0.7517, 0.992], ["Si", 0.7376, 0.522, 0.0035], ["N", 0.5546, 0.0562, 0.8985], ["Zr", 0.4823, 0.8939, 0.7919], ["Zr", 0.8799, 0.0584, 0.6101], ["O", 0.2437, 0.3117, 0.6708], ["Zr", 0.3179, 0.6405, 0.762], ["O", 0.6743, 0.8014, 0.7658], ["O", 0.4554, 0.8938, 0.7255], ["O", 0.614, 0.0363, 0.7716], ["O", 0.4682, 0.6149, 0.7094], ["O", 0.8986, 0.8655, 0.598], ["O", 0.2295, 0.2868, 0.7961], ["O", 0.4416, 0.4806, 0.7707], ["O", 0.6483, 0.8187, 0.67], ["Zr", 0.117, 0.8305, 0.8131], ["Zr", 0.6075, 0.6036, 0.7666], ["O", 0.7777, 0.2288, 0.7926], ["Zr", 0.2405, 0.1051, 0.6219], ["O", 0.3701, 0.3828, 0.9937], ["Zr", 0.5448, 0.2319, 0.8891], ["Zr", 0.276, 0.726, 0.6327], ["N", 0.471, 0.6987, 0.8034], ["Zr", 0.2711, 0.6032, 0.8896], ["O", 0.036, 0.1801, 0.7578], ["O", 0.9173, 0.4447, 0.7777], ["O", 0.0533, 0.5222, 0.5943], ["O", 0.3095, 0.9089, 0.6497], ["O", 0.8625, 0.9879, 0.7708], ["Zr", 0.5572, 0.6723, 0.8632], ["O", 0.2052, 0.7091, 0.486], ["O", 0.7618, 0.6166, 0.6195], ["Zr", 0.999, 0.0293, 0.7197], ["Zr", 0.2623, 0.1136, 0.8286], ["Zr", 0.9198, 0.135, 0.8164], ["O", 0.8044, 0.457, 0.9624], ["O", 0.6298, 0.62, 0.4622], ["O", 0.2955, 0.5388, 0.6469], ["O", 0.8157, 0.0336, 0.5457], ["O", 0.6785, 0.4212, 0.7657], ["O", 0.8766, 0.3687, 0.4578], ["Zr", 0.4, 0.4374, 0.696], ["Zr", 0.3808, 0.3934, 0.8251], ["Zr", 0.3893, 0.3435, 0.5356], ["N", 0.5634, 0.8315, 0.9437], ["O", 0.2183, 0.7497, 0.5705], ["O", 0.2998, 0.9712, 0.9557], ["Zr", 0.9319, 0.6785, 0.6079], ["O", 0.1108, 0.6506, 0.7737], ["Zr", 0.1315, 0.5967, 0.5325], ["O", 0.4429, 0.508, 0.8752], ["O", 0.2311, 0.5367, 0.9485], ["O", 0.2879, 0.8241, 0.7846], ["O", 0.3542, 0.237, 0.8694], ["O", 0.5351, 0.2668, 0.9522], ["N", 0.2283, 0.5149, 0.8315], ["O", 0.5372, 0.4165, 0.6531], ["O", 0.7122, 0.2841, 0.6992], ["Zr", 0.781, 0.8648, 0.8182], ["O", 0.9479, 0.2834, 0.8533], ["O", 0.9133, 0.5125, 0.8776], ["O", 0.3695, 0.973, 0.8453], ["Zr", 0.6405, 0.1169, 0.5408], ["O", 0.4787, 0.4558, 0.4947], ["O", 0.0922, 0.8856, 0.7467], ["O", 0.0455, 0.1227, 0.6132], ["O", 0.4247, 0.1238, 0.642], ["Zr", 0.1081, 0.4563, 0.7858], ["O", 0.9405, 0.772, 0.8233], ["Zr", 0.4206, 0.9239, 0.9106], ["Zr", 0.7792, 0.4101, 0.8235], ["Zr", 0.6099, 0.218, 0.7575], ["Zr", 0.2251, 0.8915, 0.5233], ["O", 0.1358, 0.1241, 0.4572], ["O", 0.9685, 0.6962, 0.5441], ["O", 0.9839, 0.2672, 0.9548], ["N", 0.0482, 0.9349, 0.4988], ["O", 0.2277, 0.4656, 0.7368], ["O", 0.747, 0.0563, 0.9621], ["Zr", 0.8791, 0.3597, 0.9149], ["Zr", 0.2368, 0.2171, 0.7289], ["O", 0.7141, 0.2258, 0.4944], ["O", 0.7775, 0.7993, 0.4863], ["O", 0.2421, 0.7294, 0.7056], ["O", 0.8881, 0.8142, 0.7095], ["O", 0.0996, 0.0182, 0.832], ["O", 0.7123, 0.5844, 0.7081], ["Zr", 0.0305, 0.7051, 0.7111], ["N", 0.1737, 0.0712, 0.693], ["O", 0.0532, 0.4973, 0.4883], ["O", 0.5391, 0.0367, 0.4943], ["O", 0.4651, 0.7359, 0.6251], ["O", 0.6171, 0.0608, 0.682], ["O", 0.5873, 0.9896, 0.59], ["O", 0.719, 0.3232, 0.883], ["O", 0.2641, 0.2653, 0.5857], ["Zr", 0.6084, 0.641, 0.6537], ["O", 0.793, 0.7874, 0.8895], ["O", 0.8764, 0.8792, 0.9907], ["O", 0.2734, 0.4853, 0.5576], ["O", 0.3023, 0.2659, 0.4882], ["O", 0.5406, 0.2771, 0.818], ["O", 0.3826, 0.7449, 0.8915], ["O", 0.6407, 0.6259, 0.9848], ["Zr", 0.5078, 0.9387, 0.6423], ["O", 0.435, 0.2669, 0.7266], ["Zr", 0.8937, 0.8706, 0.5276], ["Zr", 0.7009, 0.9491, 0.9123], ["Zr", 0.5909, 0.2261, 0.642], ["O", 0.8181, 0.0177, 0.8566], ["O", 0.0761, 0.7305, 0.6475], ["Zr", 0.815, 0.4359, 0.7176], ["O", 0.2693, 0.0083, 0.5683], ["O", 0.3098, 0.0693, 0.767], ["O", 0.9962, 0.7075, 0.9511], ["O", 0.1311, 0.7317, 0.8714], ["O", 0.1368, 0.1229, 0.9909], ["O", 0.6045, 0.8585, 0.8477], ["O", 0.8596, 0.037, 0.6777], ["Zr", 0.7234, 0.9308, 0.7155], ["Zr", 0.9462, 0.6901, 0.8886], ["N", 0.6888, 0.5827, 0.8292], ["Zr", 0.2743, 0.9184, 0.7183], ["Zr", 0.1936, 0.4152, 0.6145], ["O", 0.7412, 0.188, 0.6078], ["N", 0.3535, 0.884, 0.4707], ["O", 0.5267, 0.2524, 0.569], ["O", 0.9631, 0.5354, 0.6964]]}, "structure_after_r2scan": {"lattice_angstrom": [[10.88, 0.0, 0.0], [0.0, 10.88, 0.0], [0.0, 0.0, 30.684]], "sites_fractional": [["Si", 0.0371, 0.0062, 0.446], ["Si", 0.2317, 0.224, 0.4401], ["Si", 0.9758, 0.4649, 0.4406], ["Si", 0.2682, 0.7658, 0.4408], ["Si", 0.4653, 0.9753, 0.4497], ["Si", 0.7649, 0.2643, 0.4458], ["Si", 0.5229, 0.5125, 0.4476], ["Si", 0.7184, 0.7249, 0.4416], ["Si", 0.1229, 0.3675, 0.3976], ["Si", 0.3782, 0.1186, 0.3996], ["Si", 0.128, 0.8699, 0.3961], ["Si", 0.3792, 0.6177, 0.4019], ["Si", 0.625, 0.3711, 0.4008], ["Si", 0.8735, 0.1114, 0.4057], ["Si", 0.6092, 0.871, 0.4016], ["Si", 0.872, 0.6213, 0.4009], ["Si", 0.9937, 0.2401, 0.3557], ["Si", 0.2515, 0.9994, 0.3535], ["Si", 0.9959, 0.7463, 0.3549], ["Si", 0.2489, 0.4987, 0.3558], ["Si", 0.4996, 0.2488, 0.3555], ["Si", 0.7451, 0.9954, 0.3578], ["Si", 0.4953, 0.7461, 0.3545], ["Si", 0.7478, 0.4977, 0.355], ["Si", 0.125, 0.125, 0.3102], ["Si", 0.375, 0.375, 0.3102], ["Si", 0.125, 0.625, 0.3102], ["Si", 0.375, 0.875, 0.3102], ["Si", 0.625, 0.125, 0.3102], ["Si", 0.875, 0.375, 0.3102], ["Si", 0.625, 0.625, 0.3102], ["Si", 0.875, 0.875, 0.3102], ["Si", 0.0, 0.0, 0.2659], ["Si", 0.25, 0.25, 0.2659], ["Si", 0.0, 0.5, 0.2659], ["Si", 0.25, 0.75, 0.2659], ["Si", 0.5, 0.0, 0.2659], ["Si", 0.75, 0.25, 0.2659], ["Si", 0.5, 0.5, 0.2659], ["Si", 0.75, 0.75, 0.2659], ["Si", 0.125, 0.375, 0.2216], ["Si", 0.375, 0.125, 0.2216], ["Si", 0.125, 0.875, 0.2216], ["Si", 0.375, 0.625, 0.2216], ["Si", 0.625, 0.375, 0.2216], ["Si", 0.875, 0.125, 0.2216], ["Si", 0.625, 0.875, 0.2216], ["Si", 0.875, 0.625, 0.2216], ["Si", 0.0, 0.25, 0.1773], ["Si", 0.25, 0.0, 0.1773], ["Si", 0.0, 0.75, 0.1773], ["Si", 0.25, 0.5, 0.1773], ["Si", 0.5, 0.25, 0.1773], ["Si", 0.75, 0.0, 0.1773], ["Si", 0.5, 0.75, 0.1773], ["Si", 0.75, 0.5, 0.1773], ["Si", 0.125, 0.125, 0.133], ["Si", 0.375, 0.375, 0.133], ["Si", 0.125, 0.625, 0.133], ["Si", 0.375, 0.875, 0.133], ["Si", 0.625, 0.125, 0.133], ["Si", 0.875, 0.375, 0.133], ["Si", 0.625, 0.625, 0.133], ["Si", 0.875, 0.875, 0.133], ["Si", 0.0042, 0.9968, 0.0889], ["Si", 0.2495, 0.2529, 0.0876], ["Si", 0.9994, 0.5006, 0.0878], ["Si", 0.252, 0.7511, 0.0855], ["Si", 0.499, 0.0022, 0.0876], ["Si", 0.7488, 0.2533, 0.0882], ["Si", 0.496, 0.5082, 0.0868], ["Si", 0.7497, 0.7512, 0.0898], ["Si", 0.1274, 0.3835, 0.0419], ["Si", 0.3781, 0.1302, 0.0423], ["Si", 0.1235, 0.8724, 0.0403], ["Si", 0.3841, 0.6426, 0.0365], ["Si", 0.6234, 0.3811, 0.0441], ["Si", 0.8878, 0.1345, 0.0471], ["Si", 0.6325, 0.8813, 0.0451], ["Si", 0.8732, 0.6275, 0.0449], ["Si", 0.03, 0.2301, 1.0], ["Si", 0.2322, 0.0231, 0.0006], ["Si", 0.968, 0.7687, 0.9978], ["Si", 0.2684, 0.4939, 0.9974], ["Si", 0.4759, 0.2865, 0.9998], ["Si", 0.7831, 0.992, 0.0069], ["Si", 0.5489, 0.7503, 0.9916], ["Si", 0.7305, 0.5239, 0.0013], ["N", 0.5438, 0.0508, 0.8956], ["Zr", 0.4607, 0.8928, 0.7909], ["Zr", 0.8587, 0.0566, 0.6089], ["O", 0.2205, 0.3076, 0.6692], ["Zr", 0.2926, 0.6346, 0.763], ["O", 0.6534, 0.8013, 0.7641], ["O", 0.4338, 0.8939, 0.7245], ["O", 0.5887, 0.0387, 0.7701], ["O", 0.4449, 0.6102, 0.7081], ["O", 0.8793, 0.8649, 0.5968], ["O", 0.2076, 0.285, 0.7975], ["O", 0.4167, 0.477, 0.7692], ["O", 0.6267, 0.8205, 0.6684], ["Zr", 0.0952, 0.8281, 0.8121], ["Zr", 0.5842, 0.6019, 0.7646], ["O", 0.76, 0.2283, 0.7893], ["Zr", 0.219, 0.107, 0.6206], ["O", 0.3671, 0.3844, 0.988], ["Zr", 0.5341, 0.228, 0.8886], ["Zr", 0.2542, 0.7257, 0.6323], ["N", 0.4501, 0.696, 0.8018], ["Zr", 0.2535, 0.6044, 0.8895], ["O", 0.0158, 0.1774, 0.7554], ["O", 0.8952, 0.4474, 0.7739], ["O", 0.0343, 0.5229, 0.5928], ["O", 0.2869, 0.9075, 0.6493], ["O", 0.8399, 0.9868, 0.7688], ["Zr", 0.5386, 0.6701, 0.8621], ["O", 0.1963, 0.7102, 0.485], ["O", 0.7364, 0.6219, 0.6169], ["Zr", 0.9768, 0.0249, 0.7179], ["Zr", 0.2412, 0.111, 0.829], ["Zr", 0.8993, 0.133, 0.8145], ["O", 0.7933, 0.4628, 0.9579], ["O", 0.625, 0.6185, 0.4605], ["O", 0.2742, 0.537, 0.6455], ["O", 0.7998, 0.033, 0.544], ["O", 0.6572, 0.4218, 0.7629], ["O", 0.8708, 0.3675, 0.4562], ["Zr", 0.376, 0.4335, 0.6949], ["Zr", 0.3641, 0.3908, 0.8254], ["Zr", 0.3746, 0.3469, 0.5342], ["N", 0.55, 0.8286, 0.9421], ["O", 0.2026, 0.7516, 0.5695], ["O", 0.2887, 0.972, 0.9543], ["Zr", 0.9109, 0.6767, 0.6075], ["O", 0.088, 0.6468, 0.7726], ["Zr", 0.1162, 0.5999, 0.5314], ["O", 0.4245, 0.5087, 0.8743], ["O", 0.2194, 0.5374, 0.9485], ["O", 0.2669, 0.8205, 0.7835], ["O", 0.3444, 0.2333, 0.8672], ["O", 0.5287, 0.259, 0.9513], ["N", 0.2154, 0.5198, 0.8289], ["O", 0.5086, 0.4084, 0.6512], ["O", 0.6884, 0.2848, 0.6969], ["Zr", 0.7595, 0.8627, 0.8173], ["O", 0.9357, 0.2862, 0.8481], ["O", 0.9008, 0.5118, 0.8731], ["O", 0.3503, 0.971, 0.8444], ["Zr", 0.6279, 0.12, 0.5384], ["O", 0.4688, 0.4558, 0.4931], ["O", 0.0706, 0.8832, 0.7456], ["O", 0.0245, 0.121, 0.6117], ["O", 0.4037, 0.1224, 0.6396], ["Zr", 0.0855, 0.4488, 0.7883], ["O", 0.9196, 0.7715, 0.8216], ["Zr", 0.4074, 0.9219, 0.9101], ["Zr", 0.7575, 0.4077, 0.821], ["Zr", 0.5885, 0.2208, 0.7558], ["Zr", 0.2162, 0.8922, 0.5214], ["O", 0.129, 0.123, 0.4551], ["O", 0.9527, 0.6971, 0.5438], ["O", 0.9753, 0.2719, 0.9526], ["N", 0.0389, 0.9333, 0.4969], ["O", 0.197, 0.4559, 0.7369], ["O", 0.7367, 0.0556, 0.9613], ["Zr", 0.8681, 0.3606, 0.9126], ["Zr", 0.2099, 0.2151, 0.7286], ["O", 0.7024, 0.2264, 0.4918], ["O", 0.7715, 0.8012, 0.4833], ["O", 0.2198, 0.7257, 0.7049], ["O", 0.87, 0.8174, 0.7066], ["O", 0.0778, 0.0154, 0.8303], ["O", 0.689, 0.5856, 0.706], ["Zr", 0.0097, 0.7031, 0.7099], ["N", 0.1521, 0.0687, 0.6916], ["O", 0.0441, 0.5017, 0.486], ["O", 0.5287, 0.0362, 0.4928], ["O", 0.4434, 0.7384, 0.6234], ["O", 0.5963, 0.0599, 0.6798], ["O", 0.5678, 0.9927, 0.5889], ["O", 0.708, 0.3185, 0.8807], ["O", 0.2449, 0.2656, 0.5838], ["Zr", 0.5864, 0.6452, 0.6521], ["O", 0.7743, 0.7851, 0.887], ["O", 0.8699, 0.8801, 0.9864], ["O", 0.2554, 0.486, 0.5563], ["O", 0.292, 0.2678, 0.4864], ["O", 0.5303, 0.2862, 0.8171], ["O", 0.3644, 0.7448, 0.8898], ["O", 0.6347, 0.6277, 0.9818], ["Zr", 0.4855, 0.9393, 0.6402], ["O", 0.4111, 0.264, 0.7262], ["Zr", 0.8825, 0.8711, 0.5261], ["Zr", 0.6886, 0.9461, 0.9134], ["Zr", 0.569, 0.2229, 0.6391], ["O", 0.799, 0.0166, 0.8546], ["O", 0.056, 0.7326, 0.6463], ["Zr", 0.7931, 0.4367, 0.7147], ["O", 0.2521, 0.0083, 0.5678], ["O", 0.2845, 0.0678, 0.767], ["O", 0.9856, 0.7067, 0.9491], ["O", 0.1115, 0.7291, 0.8694], ["O", 0.1311, 0.1263, 0.9859], ["O", 0.5839, 0.8549, 0.8457], ["O", 0.8367, 0.038, 0.6763], ["Zr", 0.7009, 0.9317, 0.714], ["Zr", 0.9285, 0.6881, 0.8879], ["N", 0.6684, 0.5811, 0.8268], ["Zr", 0.2525, 0.9152, 0.718], ["Zr", 0.1727, 0.414, 0.6129], ["O", 0.7223, 0.1883, 0.6053], ["N", 0.3438, 0.8852, 0.4682], ["O", 0.5101, 0.2525, 0.5671], ["O", 0.9331, 0.5414, 0.6897]]}, "definitions": "The barrier for holes is the channel's valence edge less the insulator's, and that for electrons is the insulator's conduction edge less the channel's. By our own rule, the glass's valence edge passes over one filled level for every 20 anions, which in oxides usually puts it 0.2 to 0.7 eV under the highest, and with nitrogen can put it further. Its conduction edge passes over up to as many empty levels that are spread over fewer than ten atoms.", "run_times": ["r²SCAN and HSE06 on the channel's crystal in our DFT code (8 atoms): 26 s on 16 vCPUs (Intel Xeon).", "melt, quench and vibrations of the glass with PET-MAD, 6 runs (99 atoms): 1,173 to 2,043 s each on 4 vCPUs (AMD EPYC, Intel Xeon).", "r²SCAN relaxation of the glass in our DFT code, 6 runs (99 atoms): 108 to 392 s each on 16 vCPUs (AMD EPYC).", "levels of the glass in our DFT code, once with HSE06 and twice with dielectric-dependent PBE0, 6 runs (99 atoms): 217 to 528 s each on 16 vCPUs (AMD EPYC, Intel Xeon).", "melt and quench of the insulator on the channel with PET-MAD, 10 runs (214 atoms): 862 to 1,355 s each on 16 vCPUs (AMD EPYC, Intel Xeon).", "r²SCAN relaxation of the stack in our DFT code, 10 runs (214 atoms): 119 to 352 s each on 16 vCPUs (AMD EPYC, Intel Xeon)."]}